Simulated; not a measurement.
{"material": "amorphous SiO₂/largely crystalline HfO₂ with an oxide layer of 50% Mo and 50% Ti", "family": "dipole layers between amorphous silica and largely crystalline hafnia", "design": {"dopant": "Mo", "codopant": "Ti", "share": 50}, "added_cations_1e14_per_cm2": {"Mo": 3.63, "Ti": 3.63}, "method": "Learned potentials made this structure. NEP89 quenched the two films, and PET-MAD relaxed them, and then, with every mass set to 25 u, melted the middle of the stack at 5000 K, held it at 3200 K for 4.5 ps, cooled it to 1400 K in 9 ps and then to 100 K, and relaxed it. r²SCAN at 500 eV (PAW, Γ point, dipole correction) then relaxed it for up to 12 steps, towards 0.12 eV/Å. Atoms tagged 0 stayed where the potentials put them, and those tagged 2 moved as one body. The undoped stacks' and crystalline oxides' values were calculated beforehand in the DFT code, with the same PAW files. A threshold shift is the vacuum step of a blank, which is the same stack with a layer of HfO₂, less this stack's.", "check_against_measurements": "This method missed its check: for six elements, differences between mean shifts were 0.32 V off, where 0.25 was allowed and predicting no change gives 0.44. That supports a large change's direction, and not its size. The other quantities are unchecked. No measured shift was compared for Mo. Measured with Ti alone, in other stacks: about +0.25 V for 1 nm of its oxide (Maeng et al., Applied Physics Letters 96, 082905, 2010).", "limits": "There is no silicon channel, gate metal or fixed charge, and the layer was put at the interface by hand. The potentials have no explicit long-range electrostatics. PET-MAD's energies favour large dipoles more than r²SCAN's do, so it probably exaggerates differences between layers. The slab's free faces can set its gap. The melt's height is fixed by an assumed volume for each oxide, which the added thickness mostly repeats.", "note": "This is one small glass. Its step scatters from glass to glass by 0.6 to 1.2 V, depending on the layer, so only the mean of many is a prediction. A state's shares are as the DFT code divides it among the atoms, and another division would give other shares.", "zero_of_the_shifts": "The blank only adds HfO₂ to HfO₂, which should shift nothing, yet its vacuum step lies 0.26 ± 0.05 V from that of the stack with no layer, for an unknown cause. So the zero of these shifts is unsure by about that much, and those from the blank were mostly more negative than the measured ones.", "threshold_shift_of_all_cells_V": {"mean": -0.268, "standard_error": 0.067, "cells": 127, "mean_from_the_stack_with_no_layer": -0.002}, "r2SCAN": {"vacuum_step_hafnia_less_silica_eV": -2.496, "slab_gap_eV": 2.467, "highest_filled_state_shares": {"O": 0.96, "Si": 0.03, "Hf": 0.0, "Ti": 0.01, "Mo": 0.0}, "lowest_empty_state_shares": {"O": 0.36, "Si": 0.0, "Hf": 0.04, "Ti": 0.05, "Mo": 0.55}, "threshold_shift_V": 1.101, "largest_force_left_eV_per_angstrom": 0.071, "dopants": {"Mo": {"effective_coordination_number": 3.94, "oxygen_bond_angstrom": 1.79, "share_of_its_oxygens_on_Si": 0.0, "share_of_its_oxygens_on_Hf": 0.62}, "Ti": {"effective_coordination_number": 4.86, "oxygen_bond_angstrom": 1.897, "share_of_its_oxygens_on_Si": 0.21, "share_of_its_oxygens_on_Hf": 0.74}}, "Si_O_Si_bridges": 46, "oxygens_on_one_Si": 4, "O_O_bonds": 0}, "structure_from_the_learned_potentials": {"cell_angstrom": [10.5, 10.5, 30.0], "elements": "O O Si O Si O O O O O Si Si O O O O O O O Si O O Si O O O O O Si O O O O Si O Si O Si O O Si O O O Si O O O Si O Si Si Si Si Si O O O O O O O O O Si Si Si Si O Si O Si O O O Hf O O O O O O O Hf Hf O O O O O Hf Hf O O O O O O Hf Hf O O Hf O Hf O O Hf Hf O Hf Hf O O Hf O Hf O O Hf O O O O O O Hf O Hf O O Hf O O O Hf O Hf Hf O O Hf Hf O O O Ti O O O O O O Mo O O Ti O Ti Mo O O O O Ti O O Mo O O O Mo", "tags": "1110110010000111110001001100101010111010100110110100000000110000011111112122121211122221112122111121111112211221122212222121222211221112112221121111111111111111111111111111", "positions_angstrom": [[2.01, 3.405, 11.886], [10.24, 4.691, 9.576], [2.075, 0.582, 9.528], [2.556, 7.418, 8.748], [1.258, 1.97, 11.953], [8.047, 1.199, 13.564], [2.048, 0.667, 7.922], [3.734, 3.728, 5.988], [1.667, 9.545, 9.87], [0.396, 8.59, 7.704], [4.088, 7.032, 8.398], [5.14, 9.681, 6.869], [4.251, 5.845, 7.311], [2.203, 0.886, 12.679], [4.741, 10.293, 11.71], [8.067, 3.707, 12.53], [0.119, 7.361, 9.916], [0.876, 5.713, 11.732], [7.866, 5.01, 7.599], [4.957, 4.532, 6.672], [5.914, 10.472, 8.071], [8.237, 0.002, 9.255], [1.022, 4.642, 8.562], [4.654, 8.32, 7.608], [6.218, 1.469, 10.22], [6.427, 8.904, 10.254], [7.579, 8.41, 7.9], [7.849, 2.363, 8.338], [8.759, 2.216, 12.511], [9.134, 9.117, 5.827], [10.36, 2.213, 12.763], [1.551, 3.405, 7.65], [7.223, 4.178, 9.989], [1.189, 8.236, 9.052], [6.926, 9.43, 12.856], [10.202, 5.971, 10.638], [4.971, 7.749, 12.095], [7.139, 3.821, 8.418], [3.545, 5.554, 11.774], [9.204, 5.132, 5.456], [2.191, 4.862, 11.269], [6.347, 9.361, 5.794], [3.873, 10.435, 6.196], [2.25, 4.864, 9.618], [5.811, 9.071, 11.748], [7.524, 7.031, 5.713], [6.186, 5.505, 11.882], [1.056, 1.517, 10.377], [2.306, 0.413, 6.338], [3.593, 1.081, 9.819], [7.704, 5.474, 6.05], [7.001, 9.549, 8.894], [0.225, 5.644, 5.844], [2.143, 3.384, 6.108], [7.676, 8.526, 6.274], [5.615, 3.677, 7.889], [6.231, 4.824, 5.644], [2.024, 1.841, 5.604], [4.883, 6.573, 9.732], [8.679, 1.811, 10.952], [0.423, 7.21, 5.388], [0.58, 5.734, 7.437], [1.295, 9.807, 5.672], [1.266, 4.502, 5.279], [0.193, 8.676, 6.112], [4.895, 6.316, 11.353], [7.564, 4.811, 11.437], [7.763, 1.474, 9.702], [8.724, 5.956, 11.274], [6.952, 0.061, 14.052], [4.522, 2.259, 12.082], [4.783, 1.219, 10.886], [9.138, 6.932, 22.886], [3.775, 9.025, 17.922], [7.388, 9.684, 24.66], [5.64, 8.395, 24.28], [9.951, 3.587, 17.582], [2.142, 4.412, 22.697], [3.84, 3.097, 20.857], [3.892, 2.002, 24.719], [1.784, 8.193, 19.642], [7.346, 4.73, 16.294], [3.847, 8.477, 20.822], [9.144, 3.153, 24.284], [0.389, 0.568, 23.186], [5.646, 4.403, 22.7], [0.394, 2.002, 24.713], [3.717, 0.396, 21.121], [7.553, 3.037, 20.414], [1.316, 1.351, 16.788], [9.138, 8.396, 24.279], [9.051, 9.788, 20.501], [3.885, 9.686, 24.654], [7.389, 7.244, 24.707], [4.101, 5.643, 20.847], [0.428, 10.357, 21.104], [6.218, 5.094, 18.726], [5.742, 7.59, 19.355], [7.39, 5.812, 23.18], [7.169, 1.366, 19.162], [7.353, 0.369, 21.061], [0.379, 5.583, 21.054], [5.685, 9.303, 20.615], [7.174, 2.304, 17.311], [0.37, 2.058, 18.472], [3.887, 7.246, 24.706], [3.89, 4.441, 24.652], [2.164, 4.212, 20.5], [9.213, 5.43, 17.022], [0.385, 9.687, 24.651], [3.888, 5.815, 23.18], [3.681, 7.166, 19.266], [7.347, 5.599, 21.023], [7.394, 2.0, 24.721], [3.89, 0.568, 23.192], [0.391, 4.442, 24.648], [2.755, 2.741, 16.449], [5.644, 9.654, 22.702], [2.14, 6.934, 22.882], [5.644, 3.15, 24.287], [2.142, 1.682, 22.898], [7.616, 9.826, 18.571], [5.639, 6.928, 22.89], [7.814, 7.124, 17.589], [2.137, 9.658, 22.696], [9.142, 4.407, 22.697], [2.143, 3.154, 24.282], [5.643, 1.679, 22.905], [3.798, 1.567, 19.432], [0.344, 3.105, 20.35], [9.14, 1.682, 22.9], [7.391, 0.565, 23.193], [7.458, 8.316, 20.93], [9.043, 5.541, 19.126], [3.846, 1.264, 17.356], [2.139, 8.398, 24.276], [10.357, 8.933, 14.097], [5.633, 4.221, 20.569], [0.389, 5.817, 23.175], [7.394, 4.44, 24.655], [9.134, 9.657, 22.7], [9.151, 4.196, 20.645], [0.433, 6.769, 19.323], [0.39, 7.246, 24.702], [1.79, 7.24, 14.978], [5.44, 0.303, 19.297], [7.781, 8.929, 17.005], [9.504, 9.034, 16.658], [5.486, 2.797, 19.043], [9.429, 8.04, 19.632], [2.063, 0.388, 19.166], [2.319, 3.012, 18.714], [9.295, 1.028, 19.23], [2.778, 10.107, 16.927], [4.141, 5.746, 14.593], [4.642, 3.821, 16.622], [2.196, 9.728, 20.666], [2.211, 5.682, 19.181], [7.54, 6.997, 19.585], [6.224, 3.85, 17.343], [1.36, 9.032, 16.747], [0.319, 6.557, 17.38], [1.973, 4.584, 16.074], [5.516, 0.753, 14.207], [3.873, 1.247, 13.492], [7.239, 9.78, 15.47], [3.764, 6.598, 17.224], [0.076, 8.041, 15.49], [3.314, 10.106, 15.3], [9.497, 6.585, 15.277], [3.261, 2.458, 14.626], [2.95, 6.061, 15.728]]}, "structure_after_r2SCAN": {"cell_angstrom": [10.5, 10.5, 30.0], "elements": "O O Si O Si O O O O O Si Si O O O O O O O Si O O Si O O O O O Si O O O O Si O Si O Si O O Si O O O Si O O O Si O Si Si Si Si Si O O O O O O O O O Si Si Si Si O Si O Si O O O Hf O O O O O O O Hf Hf O O O O O Hf Hf O O O O O O Hf Hf O O Hf O Hf O O Hf Hf O Hf Hf O O Hf O Hf O O Hf O O O O O O Hf O Hf O O Hf O O O Hf O Hf Hf O O Hf Hf O O O Ti O O O O O O Mo O O Ti O Ti Mo O O O O Ti O O Mo O O O Mo", "tags": "1110110010000111110001001100101010111010100110110100000000110000011111112122121211122221112122111121111112211221122212222121222211221112112221121111111111111111111111111111", "positions_angstrom": [[2.117, 3.544, 11.873], [10.244, 4.683, 9.585], [2.147, 0.565, 9.522], [2.556, 7.418, 8.748], [1.386, 2.115, 11.988], [8.227, 1.315, 13.459], [2.048, 0.667, 7.922], [3.734, 3.728, 5.988], [1.685, 9.546, 9.874], [0.396, 8.59, 7.704], [4.088, 7.032, 8.398], [5.14, 9.681, 6.869], [4.251, 5.845, 7.311], [2.375, 1.228, 12.911], [4.763, 10.41, 11.718], [8.109, 3.788, 12.463], [0.108, 7.377, 9.9], [0.844, 5.761, 11.722], [7.866, 5.01, 7.599], [4.957, 4.532, 6.672], [5.914, 10.472, 8.071], [8.273, -0.014, 9.228], [1.022, 4.642, 8.562], [4.654, 8.32, 7.608], [6.325, 1.438, 10.253], [6.481, 8.969, 10.304], [7.579, 8.41, 7.9], [7.849, 2.363, 8.338], [8.881, 2.349, 12.403], [9.134, 9.117, 5.827], [10.462, 2.396, 12.714], [1.551, 3.405, 7.65], [7.188, 4.21, 9.979], [1.189, 8.236, 9.052], [6.884, 9.603, 12.942], [10.181, 5.992, 10.609], [5.016, 7.857, 12.086], [7.139, 3.821, 8.418], [3.514, 5.75, 11.791], [9.204, 5.132, 5.456], [2.206, 4.998, 11.25], [6.347, 9.361, 5.794], [3.873, 10.435, 6.196], [2.25, 4.927, 9.607], [5.829, 9.199, 11.775], [7.524, 7.031, 5.713], [6.17, 5.562, 11.886], [1.23, 1.514, 10.473], [2.306, 0.413, 6.338], [3.686, 1.034, 9.732], [7.704, 5.474, 6.05], [7.001, 9.549, 8.894], [0.225, 5.644, 5.844], [2.143, 3.384, 6.108], [7.676, 8.526, 6.274], [5.615, 3.677, 7.889], [6.231, 4.824, 5.644], [2.024, 1.841, 5.604], [4.907, 6.623, 9.733], [8.816, 1.891, 10.862], [0.423, 7.21, 5.388], [0.58, 5.734, 7.437], [1.295, 9.807, 5.672], [1.266, 4.502, 5.279], [0.193, 8.676, 6.112], [4.909, 6.426, 11.354], [7.542, 4.883, 11.395], [7.842, 1.463, 9.681], [8.691, 6.029, 11.212], [6.991, 0.386, 13.955], [4.566, 2.495, 11.825], [4.839, 1.269, 10.82], [9.6, 8.254, 22.852], [4.123, 10.233, 17.974], [7.85, 11.006, 24.625], [6.103, 9.718, 24.245], [10.431, 4.863, 17.527], [2.605, 5.734, 22.662], [4.32, 4.411, 20.813], [4.354, 3.324, 24.684], [2.222, 9.455, 19.716], [7.795, 6.052, 16.28], [4.325, 9.808, 20.806], [9.607, 4.475, 24.25], [0.852, 1.89, 23.151], [6.108, 5.726, 22.665], [0.856, 3.324, 24.679], [4.143, 1.739, 21.08], [7.999, 4.341, 20.388], [1.758, 2.631, 16.744], [9.601, 9.718, 24.244], [9.526, 11.105, 20.453], [4.348, 11.008, 24.62], [7.852, 8.566, 24.672], [4.568, 6.955, 20.838], [0.895, 11.692, 21.068], [6.628, 6.376, 18.689], [6.222, 8.893, 19.352], [7.852, 7.135, 23.145], [7.636, 2.649, 19.106], [7.821, 1.675, 21.022], [0.83, 6.878, 21.032], [6.17, 10.607, 20.586], [7.681, 3.622, 17.286], [0.854, 3.361, 18.421], [4.349, 8.568, 24.671], [4.352, 5.763, 24.617], [2.621, 5.495, 20.46], [9.691, 6.661, 16.98], [0.848, 11.009, 24.616], [4.351, 7.137, 23.145], [4.147, 8.449, 19.28], [7.814, 6.912, 20.995], [7.856, 3.322, 24.686], [4.353, 1.89, 23.157], [0.854, 5.765, 24.613], [3.275, 3.885, 16.224], [6.106, 10.976, 22.667], [2.603, 8.256, 22.847], [6.107, 4.472, 24.252], [2.605, 3.004, 22.863], [8.09, 11.11, 18.524], [6.102, 8.25, 22.855], [8.307, 8.356, 17.626], [2.6, 10.98, 22.662], [9.605, 5.729, 22.662], [2.605, 4.476, 24.248], [6.105, 3.001, 22.87], [4.258, 2.872, 19.364], [0.792, 4.403, 20.323], [9.603, 3.004, 22.866], [7.854, 1.887, 23.158], [7.942, 9.631, 20.928], [9.52, 6.797, 19.102], [4.276, 2.49, 17.315], [2.601, 9.72, 24.241], [10.954, 9.97, 13.955], [6.096, 5.504, 20.528], [0.851, 7.139, 23.14], [7.857, 5.762, 24.62], [9.596, 10.979, 22.665], [9.615, 5.478, 20.625], [0.877, 8.054, 19.302], [0.853, 8.569, 24.667], [2.363, 8.533, 15.142], [5.903, 1.589, 19.265], [8.17, 10.085, 16.991], [9.793, 10.302, 16.326], [5.949, 4.072, 18.986], [9.894, 9.339, 19.616], [2.52, 1.639, 19.097], [2.767, 4.276, 18.72], [9.76, 2.335, 19.19], [3.084, 11.324, 17.027], [4.687, 7.014, 14.635], [5.132, 4.985, 16.498], [2.667, 11.027, 20.651], [2.664, 6.974, 19.159], [8.017, 8.294, 19.596], [6.677, 5.135, 17.3], [1.622, 10.321, 16.882], [0.75, 7.845, 17.363], [2.523, 5.774, 16.02], [5.665, 1.272, 13.978], [4.018, 1.91, 13.476], [7.207, 10.356, 15.488], [4.344, 7.772, 17.284], [0.544, 9.22, 15.435], [3.584, 11.271, 15.392], [10.049, 7.722, 15.196], [3.672, 3.404, 14.435], [3.503, 7.278, 15.787]]}, "run_times": ["melt and quench of 2 cells with the learned potential PET-MAD, 64 runs (172 atoms): 2,129 to 6,232 s each on 4 vCPUs (AMD EPYC, Intel Xeon).", "r²SCAN relaxation, 128 runs (172 atoms): 163 to 1,168 s each on 16 vCPUs (AMD EPYC, Intel Xeon).", "HSE06 single point, 4 runs (172 atoms): 788 to 1,011 s each on 16 vCPUs (AMD EPYC)."]}